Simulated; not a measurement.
{"formula": "Ba2Pt4ZnGa3", "space_group": "P-4m2", "property": "orbital make-up of the electronic states", "method": {"name": "r²SCAN, with Löwdin's projections of the states", "program": "our DFT code", "known_error": "In our tests on 61 crystals, our DFT code and VASP agreed within 0.05 eV on a centre and 1 point on a share nine times in ten, but another choice of orbitals often changes a share by 10 to 60% of itself, and typically moves a centre by 0.1 eV, or by 0.3 for an early metal's d and 0.7 for a metal's p."}, "notes": ["Our DFT code projects the states on free atoms' orbitals, made orthogonal by Löwdin's method, and our own script averages over energy, so counts and shares are approximate.", "A shell's centre is the mean energy of the middle 80% of its filled states, over all its element's atoms, and its marks are the means around their 10% and 90% points. Its count includes its share of the bonds, so a formally empty shell has one too.", "In our tests against measurement (in arXiv:1505.05245 and arXiv:2007.11150), r²SCAN put the d states of Zn and Cd 1.6 to 3.2 eV too high.", "Energies are from the Fermi level, and states are counted down to −12 eV, or −17 for Ba 5p, Zn 3d, Ga 4s and Ga 4p. A shell may have gaps between its marks, so its centre is a mean and needn't be a level. Weight in a distant band can pull a mark far out, and the centre too.", "Densities of states are of both spins, and are converged to about 5%, except beside narrow peaks and in dips. Those at the Fermi level are averaged over about 0.1 eV, so beside a steep edge they take in its tail.", "The rest of the states lies in shells that aren't named, such as most elements' outer s, or in no orbital, as between the atoms. Most metals' empty p shells aren't projected on, so their neighbours' counts and shares take in part of that weight.", "The empty d shell of Ba is projected on for the shares, and not for the counts.", "The d shell of Ba is wide enough to take in part of the neighbours' states, so its weight at the Fermi level can be too high.", "These states are calculated without spin–orbit coupling, which would split Ba 5p and Pt 5d."], "structure": {"cell": {"a": 4.487, "c": 10.384}, "sites": [["Ba", "2g", 0, 0.5, 0.249], ["Pt", "1a", 0, 0, 0], ["Pt", "1b", 0.5, 0.5, 0], ["Pt", "2g", 0, 0.5, 0.6272], ["Zn", "1c", 0.5, 0.5, 0.5], ["Ga", "1d", 0, 0, 0.5], ["Ga", "2g", 0, 0.5, 0.8811]], "relaxed_in": "r²SCAN", "starting_structure": "a calculated one from the Alexandria database"}, "values": {"filled_shells": {"Ba 5p": {"electrons_per_atom": 5.9, "centre_eV": -13.32, "lower_mark_eV": -13.5, "upper_mark_eV": -11.9}, "Pt 5d": {"electrons_per_atom": 9.2, "centre_eV": -3.27, "lower_mark_eV": -4.8, "upper_mark_eV": -2.1}, "Zn 3d": {"electrons_per_atom": 10.0, "centre_eV": -7.31, "lower_mark_eV": -7.5, "upper_mark_eV": -6.9}, "Ga 4s": {"electrons_per_atom": 1.4, "centre_eV": -6.55, "lower_mark_eV": -8.4, "upper_mark_eV": -1.3}, "Ga 4p": {"electrons_per_atom": 2.3, "centre_eV": -3.3, "lower_mark_eV": -7.3, "upper_mark_eV": -0.4}}, "states_at_the_fermi_level_per_eV_per_atom": 0.44, "mean_states_per_eV_per_atom_in_ranges_from_the_fermi_level": {"−1.5 to 0 eV": 0.36, "−0.3 to 0 eV": 0.47, "0 to 0.3 eV": 0.46, "0 to 1.5 eV": 0.51}, "shares_at_the_fermi_level_percent": {"Ga 4p": 32, "Pt 5d": 26, "Ba 5d": 19, "Ga 4s": 7, "the rest": 16}, "states_at_the_fermi_level_per_eV_per_atom_of_its_element": {"Ba 5d": 0.41, "Pt 5d": 0.29, "Zn 3d": 0.008, "Ga 4s": 0.1, "Ga 4p": 0.47}}, "ground_state": {"method": "r²SCAN", "program": "our DFT code", "energy_above_hull_meV_per_atom": 34, "magnetic_order": "none"}, "notes_on_the_results": {"notes": ["Within 1.5 eV of the Fermi level the density of states, per eV and atom and averaged over about 0.1 eV, is highest (0.62) at +0.80 eV. Within 1.5 eV of the Fermi level it is lowest (0.20) at −0.90 eV."]}, "run_times": {"this_property": ["Our DFT code, r²SCAN single point with density of states, 2 runs (10 atoms, 256 k-points, 1,575-point k-mesh for the density of states): 40 to 60 s each on 16 vCPUs.", "Of these, the runs added for the analysis of the shells (methods run: r²SCAN) used 16 vCPU-minutes.", "Of these, the runs added for the analysis of the Fermi level (methods run: r²SCAN) used 11 vCPU-minutes.", "A calculation may also rest on runs that weren't added for it."]}}